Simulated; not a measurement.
{"formula": "RbNpVBr6", "space_group": "P-31c", "property": "magnetic ground state among collinear orders", "method": {"name": "r²SCAN+U+rVV10 (U = 1 eV on V)", "program": "dft", "known_error": "On oxides and halides with a U in our tests, it told rightly whether a magnet has a net moment or is an antiferromagnet in 158 of 184, missed measured ordered moments by 0.3 μB on average, and gave an order to 10 of 11 that really have none."}, "notes": ["The moments are spins alone, and a site's is that within a sphere whose radius is about 0.4 of its atom's shortest bond.", "The values with spin–orbit coupling rest on a further run, with no atom moved and the spins started along c. All the others leave it out. A small change in an actinide's spin doesn't show that the coupling matters little.", "A partly filled 5f shell has several states in r²SCAN, and a calculation can end in one that is up to 0.1 eV per atom above the lowest, with another gap and another ranking of the magnetic orders.", "The moments on neptunium are the spins alone, without the orbital moment, which opposes the spin and is usually as large or larger. The real moments on neptunium, and their order, may be quite different, or they may vanish.", "r²SCAN puts the filled 5f levels of neptunium too high and the empty ones too low, so the real gap may be much wider than r²SCAN's, as it was by 1.5 to 2 eV in our tests of three dioxides.", "With spin–orbit coupling a gap in r²SCAN+U+rVV10 is usually too narrow, so it needn't be nearer the real one than the gap without."], "caution": "Some of these results are doubtful; see the notes after them.", "values": {"magnetic_order": "antiferromagnetic", "kind_of_order_is_decided_in_this_method": true, "net_moment_μB_per_formula_unit": 0.0, "site_moments_μB": {"Np": [3.76, -3.76], "V": [2.59, -2.59]}, "with_spin_orbit": {"sizes_of_spin_moments_μB": {"Np": 3.63, "V": 2.59}}, "without_it_on_the_same_k_points": {"sizes_of_spin_moments_μB": {"Np": 3.76, "V": 2.59}}, "list_of_orders_from_another_structure_or_filling": [{"order": "the ground state's order (spins opposed in 2/3 of the Np–V pairs at 4.18 Å and none at 7.18 Å)", "energy_meV_per_magnetic_atom": -36}, {"order": "spins opposed in 2/3 of the Np–V pairs at 4.18 Å and half at 7.18 Å", "energy_meV_per_magnetic_atom": -36}, {"order": "spins opposed in 1/3 of the Np–V pairs at 4.18 Å and half at 7.18 Å", "energy_meV_per_magnetic_atom": -34}, {"order": "spins opposed in none of the Np–V pairs at 4.18 Å and half at 7.18 Å", "energy_meV_per_magnetic_atom": -10.7}, {"order": "spins opposed in all of the Np–V pairs at 4.18 Å and none at 7.18 Å", "energy_meV_per_magnetic_atom": -9.6}, {"order": "Np opposed to V (spins opposed in all of the Np–V pairs at 4.18 Å and all at 7.18 Å)", "energy_meV_per_magnetic_atom": -9.6}, {"order": "parallel spins", "energy_meV_per_magnetic_atom": 0}]}, "structure": {"cell": {"a": 7.16, "c": 14.711}, "sites": [["Rb", "2b", 0, 0, 0], ["Np", "2c", "1/3", "2/3", 0.25], ["V", "2d", "2/3", "1/3", 0.25], ["Br", "12i", 0.0249, 0.3784, 0.6422]], "relaxed_in": "r²SCAN+U+rVV10 (U = 1 eV on V)", "starting_structure": "a calculated one from the Alexandria database"}, "ground_state": {"method": "r²SCAN+U+rVV10", "program": "dft", "energy_above_hull_meV_per_atom": 69}, "notes_on_the_results": {"notes": ["By their coarse meshes of k-points, the list's energies can be several meV off.", "Spins are opposed in 2/3 of the Np–V pairs at 4.13 Å. The spins form alternating (110) layers, 3.6 Å apart.", "This is the lowest state found from 19 collinear starts. The list's distances and energies, per Np or V atom, are from rougher runs with fewer k-points, on the structure to which parallel spins first relaxed. With the two compared states relaxed and with the full k-points, this state lies 3.9 meV per Np or V atom below parallel spins. The list leaves out further states, from −10.6 up.", "Parallel spins gain 38 meV per Np or V atom by a distortion that changes the crystal's symmetry, to which an opposed order led, and the comparison allows for that. Much of that gain may come from another filling of the f orbitals, and not from the atoms' moves.", "In its magnetic order, a distortion strains the crystal by up to 1.2% and shifts atoms by up to 0.06 Å, which is averaged out in the structure that is given.", "The list is from before parallel spins gained 38 meV per Np or V atom, so its differences hold much of that gain, and aren't couplings of the spins.", "The ground state's band edges weren't searched for again with spin–orbit coupling, so its gap with that may be too wide."]}}